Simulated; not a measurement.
{"formula": "Sc2Mn3Ru", "space_group": "P6_3/mmc", "property": "orbital make-up of the electronic states", "method": {"name": "r²SCAN, with Löwdin's projections of the states", "program": "our DFT code", "known_error": "In our tests on 61 crystals, our DFT code and VASP agreed within 0.05 eV on a centre and 1 point on a share nine times in ten, but another choice of orbitals often changes a share by 10 to 60% of itself, and typically moves a centre by 0.1 eV, or by 0.3 for an early metal's d and 0.7 for a metal's p."}, "notes": ["Our DFT code projects the states on free atoms' orbitals, made orthogonal by Löwdin's method, and our own script averages over energy, so counts and shares are approximate.", "A shell's centre is the mean energy of the middle 80% of its filled states, over all its element's atoms, and its marks are the means around their 10% and 90% points. Its count includes its share of the bonds, so a formally empty shell has one too.", "Energies are from the Fermi level, and states are counted down to −12 eV, or −17 for Sc 3d. A shell may have gaps between its marks, so its centre is a mean and needn't be a level. Weight in a distant band can pull a mark far out, and the centre too.", "Densities of states are of both spins, and are converged to about 5%, except beside narrow peaks and in dips. Those at the Fermi level are averaged over about 0.1 eV, so beside a steep edge they take in its tail.", "The rest of the states lies in shells that aren't named, such as most elements' outer s, or in no orbital, as between the atoms. Most metals' empty p shells aren't projected on, so their neighbours' counts and shares take in part of that weight.", "The d shell of Sc is wide enough to take in part of the neighbours' states, so its weight in the filled states and at the Fermi level can be too high.", "The remaining notes are on the crystal's structure and ground state.", "A non-collinear magnetic order, of which none was calculated, may be lower.", "r²SCAN can give a metal moments that are too large, or that the real one lacks, and can choose the wrong order.", "r²SCAN's large moments on Mn made several metals' volumes over 5% too large in our tests."], "caution": "The crystal's structure or ground state is in some doubt; see the notes after the results.", "structure": {"cell": {"a": 5.121, "c": 8.595}, "sites": [["Sc", "4f", "1/3", "2/3", 0.0616], ["Mn", "6h", 0.8302, 0.6604, 0.25], ["Ru", "2a", 0, 0, 0]], "relaxed_in": "r²SCAN", "starting_structure": "a calculated one from the Alexandria database"}, "values": {"filled_shells": {"Sc 3d": {"electrons_per_atom": 1.9, "centre_eV": -1.81, "lower_mark_eV": -4.0, "upper_mark_eV": -0.3}, "Mn 3d": {"electrons_per_atom": 5.7, "centre_eV": -2.91, "lower_mark_eV": -4.1, "upper_mark_eV": -1.0}, "Ru 4d": {"electrons_per_atom": 7.6, "centre_eV": -2.37, "lower_mark_eV": -4.1, "upper_mark_eV": -1.0}}, "states_at_the_fermi_level_per_eV_per_atom": 0.61, "mean_states_per_eV_per_atom_in_ranges_from_the_fermi_level": {"−1.5 to 0 eV": 0.84, "−0.3 to 0 eV": 0.65, "0 to 0.3 eV": 0.97, "0 to 1.5 eV": 1.16}, "shares_at_the_fermi_level_percent": {"Mn 3d": 41, "Sc 3d": 32, "Ru 4d": 9, "the rest": 18}, "states_at_the_fermi_level_per_eV_per_atom_of_its_element": {"Sc 3d": 0.59, "Mn 3d": 0.5, "Ru 4d": 0.33}}, "ground_state": {"method": "r²SCAN", "program": "our DFT code", "energy_above_hull_meV_per_atom": 3, "magnetic_order": "antiferromagnetic", "kind_of_order_is_decided_in_this_method": false}, "notes_on_the_results": {"notes": ["Within 1.5 eV of the Fermi level the density of states, per eV and atom and averaged over about 0.1 eV, is highest (1.58) at +1.35 eV. Within 1.5 eV of the Fermi level it is lowest (0.54) at −0.30 eV.", "The remaining notes are on the crystal's structure and ground state.", "The magnetic order is undecided, since the lowest states are too close to rank with confidence.", "In its magnetic order, a distortion strains the crystal by up to 2.7% and shifts atoms by up to 0.08 Å, which is averaged out in the structure that is given."]}, "run_times": {"this_property": ["Our DFT code, r²SCAN single point with density of states (12 atoms, 256 k-points, 1,800-point k-mesh for the density of states, spin-polarised): 3.3 min on 16 vCPUs (Intel Xeon)."]}}